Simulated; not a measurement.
{"formula": "Ti2CuAl3", "space_group": "R-3m", "property": "magnetic moments under pressure", "method": {"name": "r²SCAN, from cells of slightly less and more volume with the shape and atoms relaxed, at 0 K", "program": "dft", "known_error": "In our tests of r²SCAN on three strongly magnetic metals, the net moment's fall with pressure was within 12% of the measured one in two of them, but three times too small in YFe₂, and in 29 crystals whose d ln m/d ln V was 1 or more, another meta-GGA found no magnetic order in half, and typically differed by a factor of two in the rest."}, "notes": ["The remaining notes are on the crystal's structure and ground state.", "r²SCAN can give a metal moments that are too large, or that the real one lacks, and can choose the wrong order."], "structure": {"cell": {"a": 5.152, "c": 11.84}, "sites": [["Ti", "6c", 0, 0, 0.379], ["Cu", "3a", 0, 0, 0], ["Al", "9d", 0.5, 0, 0.5]], "relaxed_in": "r²SCAN", "starting_structure": "a guess, made by putting other elements into another crystal's structure, and relaxing or resizing it with learned potentials"}, "values": {"log_moment_slope_with_log_volume": 0.83, "hydrostatic_bulk_modulus_GPa": 127}, "ground_state": {"method": "r²SCAN", "program": "dft", "energy_above_hull_meV_per_atom": 0, "magnetic_order": "ferromagnetic"}, "notes_on_the_results": {"notes": ["With 2% less and more volume (steps of 0.02 in ln V), and the shape and atoms relaxed, in the same magnetic order, the pressure changes by +2.64 and −2.43 GPa, which is a bulk modulus of 127 GPa. Each 1% of volume changes a by 0.35% and c by 0.31%.", "The integral of the spin density's size, which is 0.34 μB per atom, changes by −1.66% when squeezed and by +1.67% when stretched, so d ln m/d ln V is 0.83. The net moment changes by −0.019 and +0.019 μB per formula unit."]}, "run_times": {"this_property": ["r²SCAN relaxation in a fixed cell, 5 runs (6 atoms, 10×10×10 k-mesh, spin-polarised): from 5 s (1 step) to 8 s (3 steps) on 16 vCPUs (AMD EPYC), summing to 34 s."]}}